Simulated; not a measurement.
{"formula": "LiAlSeS", "space_group": "Cc", "property": "electric field gradients and quadrupole couplings", "method": {"name": "r²SCAN", "program": "dft", "known_error": "In our tests on 74 crystals, 83 quadrupole couplings of various elements lay typically 10% from the measured ones, and within 25% four times in five, though small ones can be far off."}, "notes": ["The gradients are for atoms at rest. Vzz is the tensor's principal value of largest size. A coupling is the size of eQVzz/h, for the isotope's tabulated quadrupole moment Q (Stone, IAEA, INDC(NDS)-0833, 2021).", "The remaining notes are on the crystal's structure and ground state.", "The gap in r²SCAN is typically 20 to 30% too narrow, by our tests."], "caution": "Some of these results are doubtful; see the notes after them.", "values": {"sites": {"Li": {"Vzz_1e21_V_per_m2": 0.074, "asymmetry": 0.17, "isotope": "7Li", "quadrupole_coupling_size_MHz": 0.071, "highest_NQR_line_MHz": 0.036}, "Al": {"Vzz_1e21_V_per_m2": 0.3, "asymmetry": 0.88, "Vzz_axis": "at 85° to its shortest bond (to S)", "isotope": "27Al", "quadrupole_coupling_size_MHz": 1.07, "highest_NQR_line_MHz": 0.288}, "Se": {"Vzz_1e21_V_per_m2": -15.8, "asymmetry": 0.86}, "S": {"Vzz_1e21_V_per_m2": 6.62, "asymmetry": 0.95, "isotope": "33S", "quadrupole_coupling_size_MHz": 11.1, "highest_NQR_line_MHz": 6.33}}}, "structure": {"cell": {"a": 8.087, "b": 8.093, "c": 6.558, "beta": 126.96}, "sites": [["Li", "4a", 0, 0.1357, 0], ["Al", "4a", 0.0166, 0.3809, 0.4999], ["Se", "4a", 0.1483, 0.1345, 0.7496], ["S", "4a", 0.1234, 0.391, 0.2502]], "relaxed_in": "r²SCAN", "starting_structure": "a calculated one, made by putting other elements into a structure from the Materials Project or the Crystallography Open Database and relaxing it with the learned potential PET-OMat"}, "ground_state": {"method": "r²SCAN", "program": "dft", "energy_above_hull_meV_per_atom": 5, "magnetic_order": "none"}, "notes_on_the_results": {"notes": ["By Löwdin's projections, Al's p orbital along the axis of Vzz holds 0.54 electrons, and the two across it 0.53 each on average. These counts move charge from anions to cations, so they compare only between sites with like neighbours, and to about 0.03 electron. In our tests an imbalance of under 0.2 electron followed the gradient poorly.", "Where the asymmetry is near 1, Vzz's sign and axis say little."]}, "run_times": {"this_property": ["r²SCAN single point with electric field gradients (8 atoms, 245 k-points): 16 s on 4 vCPUs (Intel Xeon).", "r²SCAN single point (8 atoms, 245 k-points): 19 s on 4 vCPUs (Intel Xeon).", "Together these used 2.3 vCPU-minutes."]}}